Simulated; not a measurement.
{"formula": "Ag2SnF7", "space_group": "C2/c", "property": "dielectric response", "method": {"name": "r²SCAN finite displacements for the vibrations and the Born charges, by forces and Berry phases, and HSE06 perturbation theory for the electronic permittivity, at 0 K, in its magnetic order", "program": "dft", "known_error": "In our tests of this method on magnetic insulators in which HSE06 gave a value, most of them with a U, the electronic permittivity was typically 5% from the measured one (12 crystals, whose mean errors reached 10%), and the static one typically 7% (15, many measured at room temperature, whose mean errors reached 21%), but no tested crystal had a moment on a 4d or 5d metal."}, "notes": ["Perturbation theory here doesn't take r²SCAN with spin, so the electronic permittivity is HSE06's, on the same structure.", "The indices and the reflectance, at normal incidence, hold well below the gap and above the vibrations, and the polarisability is by Clausius and Mossotti's relation. A single permittivity is a mean over directions, and the single index and the reflectance follow from the mean electronic permittivity. The principal indices are listed lowest first, and the birefringence is their spread.", "Tensors have x along a and y in the plane of a and b, and a Born tensor is that of the atom at its site's listed position, with a row for each direction of the field. An element's sites are numbered in the structure's order.", "The listed frequencies are harmonic, at Γ and transverse, with each degenerate set given once. Stability away from Γ wasn't calculated.", "The values leave out spin–orbit coupling.", "The remaining notes are on the crystal's structure and ground state.", "r²SCAN can choose the wrong magnetic order, or give one to a crystal that really has none."], "caution": "Some of these results are doubtful; see the notes after them.", "structure": {"cell": {"a": 11.772, "b": 6.48, "c": 8.548, "beta": 124.18}, "sites": [["Ag", "8f", 0.1929, 0.0708, 0.2923], ["Sn", "4e", 0, 0.6336, 0.25], ["F", "4e", 0, 0.9729, 0.25], ["F", "8f", 0.1423, 0.2989, 0.0184], ["F", "8f", 0.1311, 0.3923, 0.3306], ["F", "8f", 0.1192, 0.2778, 0.6569]], "relaxed_in": "r²SCAN", "starting_structure": "a calculated one from the Alexandria database"}, "values": {"static_permittivity": 12.9, "electronic_permittivity": 5.39, "ionic_permittivity": 7.5, "refractive_index": 2.32, "principal_refractive_indices": [1.567, 1.719, 3.278], "birefringence": 1.711, "reflectance_below_the_gap": 0.158, "electronic_polarisability_Å3_per_formula_unit": 19.1, "static_permittivity_tensor": [[23.0, 0, 2.22], [0, 7.15, 0], [2.22, 0, 8.55]], "electronic_permittivity_tensor": [[10.5, 0, 1.33], [0, 2.95, 0], [1.33, 0, 2.68]], "born_charges_e": [{"site": "Ag", "mean": 1.73, "tensor": [[1.61, 0.64, 0.34], [0.34, 1.98, -0.01], [0.04, -0.04, 1.59]]}, {"site": "Sn", "mean": 4.44, "tensor": [[5.15, 0, -0.41], [0, 4.33, 0], [0.45, 0, 3.83]]}, {"site": "F1", "mean": -0.1, "tensor": [[1.55, 0, 0.41], [0, -1.38, 0], [0.27, 0, -0.45]]}, {"site": "F2", "mean": -1.29, "tensor": [[-1.27, -0.62, -0.33], [-0.08, -0.99, 0.12], [-0.24, 0.01, -1.62]]}, {"site": "F3", "mean": -1.0, "tensor": [[-0.69, -0.55, -0.26], [0.4, -1.37, 0.16], [0.03, -0.18, -0.95]]}, {"site": "F4", "mean": -1.6, "tensor": [[-3.0, -0.85, 0.24], [0.04, -1.1, 0.09], [-0.19, -0.04, -0.71]]}], "infrared_active_frequencies_cm-1": [54, 61, 91, 97, 108, 110, 126, 139, 176, 184, 218, 219, 232, 250, 253, 273, 295, 302, 328, 332, 361, 371, 434, 462, 475, 536, 541], "permittivity_that_each_adds": [0.26, 0.01, 1.01, 0.03, 2.18, 0.38, 0.04, 0.23, 0.16, 0.0, 0.02, 0.7, 0.05, 0.3, 0.18, 0.62, 0.0, 0.07, 0.01, 0.08, 0.55, 0.13, 0.04, 0.26, 0.09, 0.0, 0.11], "other_optical_frequencies_cm-1": [31, 50, 52, 68, 71, 97, 105, 120, 129, 148, 154, 164, 173, 195, 226, 239, 244, 276, 289, 291, 320, 329, 335, 366, 401, 407, 461, 461, 529, 547], "highest_polar_longitudinal_frequency_cm-1": 582}, "ground_state": {"method": "r²SCAN", "program": "dft", "energy_above_hull_meV_per_atom": 28, "magnetic_order": "ferromagnetic", "kind_of_order_is_decided_in_this_method": false}, "notes_on_the_results": {"notes": ["For one entry of the Born tensor of the site F1, r²SCAN gives 1.55 e and HSE06 gives 4.00 e. So large a difference is rare in our runs, and either calculation's Born charges may be far off, as may any figure that rests on them.", "Of the 7.50 that the ions add to the mean permittivity, 2.18 comes from the vibration at 108 cm⁻¹ (kinetic energy 78% F and 18% Ag), 1.01 from that at 91 cm⁻¹ (64% F and 27% Ag) and 0.70 from that at 219 cm⁻¹ (83% F and 14% Sn). The lowest vibration that adds 0.1 or more is at 54 cm⁻¹ (66% F and 25% Ag), and adds 0.26. The polar vibrations' mean frequency, weighted by what each adds and taken over inverse squares, is 123 cm⁻¹.", "The lowest optical vibration's kinetic energy is 68% Ag, 20% F and 12% Sn, and the highest one's 100% F.", "Where the gap without exact exchange is narrow or closed, as it is here, HSE06's electronic permittivity can be far off.", "Whether it has a gap depends on its magnetic state, since it is a metal in at least one other that was tried.", "The structure's symmetry forbids piezoelectricity.", "For comparison, the crystal was relaxed again and calculated wholly in PBEsol, with a U of 5 eV on Ag. Its volume there is 2.1% larger. Its gap on the k-mesh is then 0.28 eV. That gives a mean electronic permittivity of 8.76 and no firm static one, with the lowest vibration at 106i cm⁻¹. That relaxation, and any run in PBEsol with phonons or Berry phases, count in this record's times, but not in its values.", "The remaining notes are on the crystal's structure and ground state.", "The magnetic order is undecided, since the lowest states are too close to rank with confidence.", "The gap depends on the order: in r²SCAN and on the same k-points, another state, with opposed spins and no net moment, has a gap that is 0.06 eV wider.", "Without a U, the gap in r²SCAN of a compound with moments on an open d shell can be several times too narrow."]}, "run_times": {"this_property": ["r²SCAN finite-difference Γ-point phonons with their ground state (20 atoms, 160 k-points, spin-polarised): 15 min on 16 vCPUs (AMD EPYC).", "r²SCAN single point with Berry-phase polarisation, 31 runs (20 atoms, 6×6×6 k-mesh, spin-polarised): 22 to 78 s each on 16 vCPUs, summing to 31 min.", "HSE06 single point (20 atoms, 36 k-points, spin-polarised): 43 s on 16 vCPUs (AMD EPYC).", "HSE06 DFPT permittivity and Born charges with their ground state (20 atoms, 36 k-points, further k-points of its own for the field's response, spin-polarised): 18 min on 32 vCPUs (Intel Xeon).", "PBEsol+U single point, 4 runs (20 atoms, spin-polarised): from 10 s (24 k-points, light settings) to 16 s (36 k-points) on 4 vCPUs (AMD EPYC), summing to 49 s.", "PBEsol+U single point, 2 runs (20 atoms, spin-polarised): 19 s (160 k-points) and 25 s (192 k-points) on 16 vCPUs (AMD EPYC).", "PBEsol+U search for the lowest filling of the orbitals, 2 runs (20 atoms, 12 k-points, spin-polarised, light settings): 10 s to 2.9 min each on 4 vCPUs (AMD EPYC).", "PBEsol+U relaxation (20 atoms, 72 k-points, spin-polarised, 7 steps): 23 s on 16 vCPUs (AMD EPYC).", "PBEsol+U single point with band energies, 3 runs (20 atoms, 160 k-points, spin-polarised): from 16 s (bands at 10 k-points) to 34 s (bands at 140 k-points) on 16 vCPUs (AMD EPYC), summing to 68 s.", "PBEsol+U DFPT Γ-point phonons, permittivity and Born charges with their ground state (20 atoms, 160 k-points, further k-points of its own for the field's response, spin-polarised): 6.2 min on 16 vCPUs (AMD EPYC).", "Together these used 24 vCPU-hours."]}}